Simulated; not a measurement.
{"formula": "LuNbO4", "space_group": "P2/c", "property": "point defect", "of": {"defect": "Pm on Lu's site"}, "method": {"name": "HSE06 supercell at one k-point, with the atoms held where r²SCAN left them after a search in PBEsol, and corrected for its size, with the 4f electrons of Pm held in the core, as many as Pm³⁺ has", "program": "VASP 6.6.1, with our DFT code for the band gap and the permittivities, and pydefect 0.10.1 for the correction", "known_error": "This sort of defect wasn't checked systematically, but donors' levels deeper than 0.1 eV were 0.3 eV from measured ones on average, and anion vacancies' 0.5 eV; any level at which the 4f shell of Pm gains or loses an electron is missing, and so is any charge that needs one."}, "notes": ["Charges from +2 to −2 were calculated, in a supercell of 96 atoms whose images lie 10.7 Å apart. There, at one mean-value k-point, away from Γ, VASP relaxed 17 defect structures with PBEsol, and then, with r²SCAN, the best at each charge that the defect held. A relaxation stops, often at its first step in the second functional, once it is predicted to gain under 4 meV more in the first or 8 meV in the second, and that gain is counted. One that runs out of steps may have up to 50 meV left. The size correction (after Kumagai and Oba) uses a static permittivity of 15 to 23 by axis.", "The 4f electrons of Pm are held in the core, so any band edge, level or trapping that they would bring is left out.", "An electron that might trap itself beside it wasn't sought. Only the nearest neighbours are listed, so longer bonds may be left out.", "In such a compound of Nb, HSE06's gap may be too wide as well as too narrow, and the levels' depths err with it.", "The remaining notes are on the crystal's structure and ground state.", "In a wide-gap oxide of Ti, V, Nb, Ta, Mo or W, the gap in r²SCAN is typically 0 to 15% below the measured edge of absorption, by our tests."], "caution": "Some of these results are doubtful; see the notes after them.", "structure": {"cell": {"a": 5.051, "b": 5.358, "c": 5.246, "beta": 95.29}, "sites": [["Lu", "2e", 0, 0.2409, 0.25], ["Nb", "2f", 0.5, 0.7088, 0.25], ["O", "4g", 0.2503, 0.0744, 0.5891], ["O", "4g", 0.2605, 0.4403, 0.9799]], "relaxed_in": "r²SCAN", "starting_structure": "a calculated one from the Materials Project"}, "values": {"host_band_gap_eV": 4.97, "stable_charges": null, "transition_levels": [{"charges": "+1/0", "above_valence_band_eV": null, "below_conduction_band_eV": null}]}, "ground_state": {"method": "r²SCAN", "program": "our DFT code", "energy_above_hull_meV_per_atom": 0, "magnetic_order": "none"}, "notes_on_the_results": {"notes": ["VASP then ran HSE06 on two of the defect's structures and on the perfect cell, with the atoms held. Those are the states that were stable in r²SCAN or might become so, and the hybrid hasn't tested any other charge. The valence-band top is the perfect cell's highest level, moved by r²SCAN's step from its k-point to the true top, and the gap of 5.0 eV is HSE06's by our DFT code.", "The study in r²SCAN has these doubts. A hole traps itself beside it by 0.44 eV, and in the perfect crystal by 0.40 eV, so the defect hardly binds it, and the energy and levels at a charge of +1 aren't counted. The hybrid ran only on its structures, so a level beside a charge of +1 isn't settled here either.", "As the Fermi level rises through the gap, the defect's charge seems to go from +1 to 0. (+1/0) isn't settled, and came out 0.32 eV above the valence-band top and 4.65 eV below the conduction-band bottom. No negative state was found to be stable in the gap.", "Counting from the valence-band top, the study from r²SCAN's energies, in the same gap, has (+1/0) at 0.44 eV. That study's energy at a charge of +1 isn't plain r²SCAN's, whose self-interaction tends to spread a carrier. The trapped hole's energy is taken from its orbital, as calculated in the same structure without that carrier. Not all of that study's levels are settled.", "At a charge of 0, it has 8 O at 2.35 to 2.44 Å, where Lu had 8 O at 2.27 to 2.41 Å. At a charge of +1, with one unpaired electron and 82% of the atoms' spin on two O, it has 8 O at 2.32 to 2.55 Å, where Lu had 8 O at 2.27 to 2.41 Å.", "With self-interaction taken out, the study in r²SCAN traps a hole 0.44 eV from the valence-band top, at a charge of +1. Methods can differ by half an eV or more on such a carrier, even on one structure.", "Another form of this crystal is 5 meV per atom lower, so this one may be unstable to a distortion that this supercell can't hold."]}, "run_times": {"this_property": ["Our DFT code, r²SCAN single point (12 atoms, 72 k-points): 8 s on 4 vCPUs (Intel Xeon).", "Our DFT code, HSE06 single point with band energies (12 atoms, 40 k-points, bands at 3 k-points): 52 s on 16 vCPUs (AMD EPYC).", "Our DFT code, r²SCAN single point with band energies (12 atoms, 160 k-points, bands at 4 k-points): 13 s on 4 vCPUs (Intel Xeon).", "Our DFT code, r²SCAN DFPT Γ-point phonons, permittivity and Born charges with their ground state (12 atoms, 72 k-points, further k-points of its own for the field's response): 25 s on 16 vCPUs (AMD EPYC).", "pydefect, finite-size charge corrections, 20 runs: 2 to 8 s each on 4 vCPUs, summing to 60 s.", "Its runs, timed or not, include those on the perfect crystal, and the semilocal search for the defect's structures."]}}